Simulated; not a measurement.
{"formula": "AlSb", "space_group": "F-43m", "property": "relaxed structure and formation energy", "method": {"name": "r²SCAN+rVV10", "program": "dft", "known_error": "On compounds with a large volume per atom in our tests, it missed measured formation enthalpies by 0.06 eV per atom and volumes by 1.7% on average."}, "notes": ["A learned potential took the relaxation's first steps, and DFT finished it. No distortion of lower symmetry was looked for, except any that an order of spins or orbitals brings, so the crystal may be unstable against one.", "The values with spin–orbit coupling rest on a further run, with no atom moved. All the others leave it out.", "The hull is built from a list of measured and predicted phases of these elements, in the same method. Most of those were relaxed by a learned potential and then loosely by DFT, which in a few left the potential's cell as it was.", "The formation energy is relative to fcc Al and rhombohedral Sb.", "The list of phases keeps few compounds that are far from stable, so others may well be bound, and the lowest mixture would then be lower.", "The gap in r²SCAN+rVV10 is typically 20 to 30% too narrow, by our tests.", "With spin–orbit coupling a gap in r²SCAN+rVV10 is usually too narrow, so it needn't be nearer the real one than the gap without."], "structure": {"cell": {"a": 6.159}, "sites": [["Al", "4a", 0, 0, 0], ["Sb", "4c", 0.25, 0.25, 0.25]], "relaxed_in": "r²SCAN+rVV10", "before_relaxation": {"source": "a measured one from the Crystallography Open Database", "space_group": "F-43m", "cell": {"a": 6.126}, "sites": [["Al", "4a", 0, 0, 0], ["Sb", "4c", 0.25, 0.25, 0.25]]}}, "values": {"formation_energy_eV_per_atom": -0.238, "energy_above_hull_meV_per_atom": 0, "cohesive_energy_eV_per_atom": 3.51, "band_gap_eV": 1.44, "gap_is_direct": false, "least_direct_gap_eV": 2.09, "density_g_per_cm3": 4.23, "volume_Å3_per_atom": 29.2, "magnetic_order": "none", "formation_energy_with_spin_orbit_eV_per_atom": -0.236, "band_gap_with_spin_orbit_eV": 1.23, "least_direct_gap_with_spin_orbit_eV": 1.89, "dimensions_of_bonding": 3, "is_polar": false, "nearest_neighbours_Å": {"Al–Sb": 2.67}, "neighbours": {"Al": "4 Sb at 2.67 Å [tetrahedron]", "Sb": "4 Al at 2.67 Å [tetrahedron]"}, "lowest_mixture_of_other_formulas": [{"formula": "Al", "share_of_atoms": 0.5}, {"formula": "Sb", "share_of_atoms": 0.5}], "energy_above_that_mixture_meV_per_atom": -238}, "measured": ["Measured at an unlisted temperature: a = 6.126 Å (Owen and Preston, Proceedings of the Physical Society of London, 1923; COD 1010152). Cells that old were often given in kX units, and so may be 0.2% too short. The relaxed volume is 1.6% larger.", "The measured enthalpy of formation is −0.261 eV per atom, taken here to be of the form with space group F-43m (quoted by Glasser and Sheppard, Inorganic Chemistry, 2016).", "The measured band gap is 1.68 eV, at 27 K, taken here to be of the form with space group F-43m (quoted by Camargo-Martínez and Baquero, arXiv:1206.3780, 2012).", "The measured least direct gap is 2.39 eV, extrapolated to 0 K (quoted by Jiang et al., arXiv:1610.05784, 2016).", "The measured bulk modulus is 58.2 GPa, from the elastic constants, on a single crystal (quoted by Toher et al., arXiv:1611.05714, 2016).", "The measured isotropic shear modulus is 31.9 GPa, from the elastic constants, on a single crystal (quoted by Toher et al., arXiv:1611.05714, 2016).", "The measured isotropic Poisson's ratio is 0.268, from the elastic constants, on a single crystal (quoted by Toher et al., arXiv:1611.05714, 2016).", "The measured hardness is 3.4 GPa, a Vickers hardness (quoted by Mazhnik and Oganov, Journal of Applied Physics, 2019).", "The measured melting point is 1327 K, by drop calorimetry (Yamaguchi et al., Journal of the Japan Institute of Metals and Materials, 1989).", "The measured linear thermal expansion is 4.2 × 10⁻⁶/K, at 300 K (quoted by Nath et al., arXiv:1603.06924, 2016).", "The measured thermal conductivity of the lattice is 56 W/(m K), at 300 K (quoted by Toher et al., arXiv:1407.7789, 2014).", "The measured highest Raman-active phonon that isn't an LO mode is 322 cm⁻¹, by Raman scattering, on a film (Lin et al., Solid State Communications, 1998).", "The measured static permittivity is 12.04, at room temperature, by infrared measurement (quoted by Young and Frederikse, Journal of Physical and Chemical Reference Data, 1973).", "The measured electronic permittivity is 10.24, at 300 K (quoted by Skelton et al., arXiv:2005.00277, 2020).", "The measured electron mobility is 200 cm²/(V s) (quoted on the web site oreilly.com).", "The measured hole mobility is 450 cm²/(V s), at room temperature, by the Hall effect, on a single crystal (Lordi et al., Hard X-Ray and Gamma-Ray Detector Physics, 2007).", "The measured ionisation energy is 5.22 eV, on the (110) face, from the photoelectric threshold, on a cleaved single crystal (Fischer, Physical Review, 1965).", "The measured electron affinity is 3.6 eV, on the (110) face, from photoelectric threshold and band gap, on a cleaved single crystal (Fischer, Physical Review, 1965).", "The measured heat of fusion is 41.24 kJ per mole of atoms, at 1,327 K, by drop calorimetry (Yamaguchi et al., Journal of the Japan Institute of Metals and Materials, 1989).", "The measured elastic constants are C₁₁ = 87.7 GPa, C₁₂ = 43.4 GPa and C₄₄ = 40.8 GPa (quoted by Tanner et al., arXiv:1812.04560, 2018).", "A measured enthalpy of formation is usually for about 298 K, and from the elements in their standard states. It includes zero-point motion and the heat that the compound and its elements take up from 0 K, which a calculated formation energy leaves out.", "A measured gap includes the effects of vibrations and of spin–orbit coupling, which usually narrow it, and an optical one is lower again by the exciton's binding. Where the gap is indirect, a value that isn't said to be direct or indirect may be the lowest direct gap.", "Measured: band gap 1.6 eV.", "Measured: band gap 1.58 eV (sphalerite, 300 K, indirect).", "Measured: band gap 1.6 eV (sphalerite, 298 K).", "Measured: cohesive energy 160 kcal/mol (ZnS type, atomization enthalpy at 298 K, thermochemical cycle).", "Measured: cohesive energy 3.6 eV per atom.", "Measured: density 4.26 g/cm³ (300 K).", "Measured: density 4.26 g/cm³ (cubic, 298 K).", "Measured: formation enthalpy -50.4 kJ/mol.", "Measured: formation enthalpy -50.2 kJ/mol.", "Measured: formation enthalpy -50.4 kJ/mol (zincblende, 298.15 K).", "Measured: smallest direct gap 2.3 eV (300 K).", "Measured: smallest direct gap 2.4 eV (zincblende).", "Measured: smallest direct gap 2.3 eV (zincblende, 0 K, at zone centre).", "Measured: volume 28.86 Å³/atom (diffraction)."], "notes_on_the_results": {"notes": ["Another structure of this formula, one from the Materials Project in space group P6_3mc, lies 8 meV per atom above the crystal.", "The relaxed crystal is itself among the listed phases, one from the Materials Project, and the Materials Project or the COD lists a sample in its space group.", "No moments survive from a start with parallel spins.", "The band gap is indirect, from Γ to a point near k = (0.89, 0, 0). The least direct gap lies at Γ. Here k is in the reciprocal axes of the conventional cell."]}, "run_times": {"relaxation_and_ground_state": ["r²SCAN+rVV10 single point, 3 runs (2 atoms): from 3 s (9×9×9 k-mesh) to 6 s (6×6×6 k-mesh, spin-polarised) on 4 vCPUs (Intel Xeon), summing to 14 s.", "r²SCAN+rVV10 relaxation (2 atoms, 6×6×6 k-mesh, 4 steps): 6 s on 4 vCPUs (Intel Xeon).", "r²SCAN+rVV10 single point with band energies, 2 runs (2 atoms, 6×6×6 k-mesh): 2 s (bands at 46 k-points) and 3 s (bands at 19 k-points) on 4 vCPUs (Intel Xeon).", "r²SCAN+rVV10+SOC single point with band energies, 2 runs (2 atoms, 5×5×5 k-mesh): 12 s (with a search for the band edges) and 14 s (bands at 9 k-points) on 4 vCPUs (Intel Xeon).", "Together these used 3.4 vCPU-minutes."]}}